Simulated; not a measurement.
{"formula": "YMnSi2", "space_group": "Pnma", "property": "electric field gradients and quadrupole couplings", "method": {"name": "r²SCAN", "program": "dft", "known_error": "In our tests on 74 crystals, none a known magnet or with a U, 83 quadrupole couplings lay typically 10% from the measured ones, but small ones can be far off, and in four salts with nearly degenerate d orbitals Fe's Mössbauer splittings were mostly 1.6 to 3 times too large."}, "notes": ["The gradients are for atoms at rest. Vzz is the tensor's principal value of largest size. A coupling is the size of eQVzz/h, for the isotope's tabulated quadrupole moment Q (Stone, IAEA, INDC(NDS)-0833, 2021). A site's number counts its element's sites in the structure's order.", "The gradients are those of the magnetic state, whose order, uneven filling of the orbitals or slight distortion can give a site a gradient or an asymmetry that the structure's symmetry forbids. Where it makes a site's atoms differ, the largest is given. An NQR line leaves out the hyperfine field of that order, which would split it.", "The remaining notes are on the crystal's structure and ground state.", "r²SCAN can give a metal moments that are too large, or that the real one lacks, and can choose the wrong order."], "caution": "Some of these results are doubtful; see the notes after them.", "values": {"sites": {"Y": {"Vzz_1e21_V_per_m2": -1.93, "asymmetry": 0.23}, "Mn": {"Vzz_1e21_V_per_m2": 2.06, "asymmetry": 0.81, "Vzz_axis": "along b", "isotope": "55Mn", "quadrupole_coupling_size_MHz": 16.4, "highest_NQR_line_MHz": 4.49}, "Si1": {"Vzz_1e21_V_per_m2": 2.47, "asymmetry": 0.54}, "Si2": {"Vzz_1e21_V_per_m2": -1.2, "asymmetry": 0.84}}}, "structure": {"cell": {"a": 7.285, "b": 3.831, "c": 9.97}, "sites": [["Y", "4c", 0.1385, 0.25, 0.1298], ["Mn", "4c", 0.4915, 0.25, 0.8961], ["Si", "4c", 0.1636, 0.25, 0.8142], ["Si", "4c", 0.2199, 0.25, 0.4331]], "relaxed_in": "r²SCAN", "starting_structure": "a calculated one from the Alexandria database"}, "ground_state": {"method": "r²SCAN", "program": "dft", "energy_above_hull_meV_per_atom": 0, "magnetic_order": "antiferromagnetic"}, "notes_on_the_results": {"notes": ["By Löwdin's projections, Mn's d orbitals hold 5.82 electrons, and dxy + dx²−y² − (dxz + dyz)/2 − dz² is +0.03, with z along the axis of Vzz. These counts move charge from anions to cations, so they compare only between sites with like neighbours, and to about 0.03 electron. A positive imbalance makes Vzz more positive, but uneven p orbitals, which aren't counted, often outweigh it.", "At Y, Si1 and Si2, a coarser mesh of k-points may change the gradient by up to a quarter, or by 0.04 × 10²¹ V/m² where it is small.", "Where the asymmetry is near 1, Vzz's sign and axis say little."]}, "run_times": {"this_property": ["r²SCAN single point with electric field gradients, 2 runs (16 atoms, spin-polarised): 38 s (336 k-points) and 70 s (700 k-points) on 16 vCPUs (Intel Xeon).", "r²SCAN single point (16 atoms, 336 k-points, spin-polarised): 87 s on 16 vCPUs (Intel Xeon).", "Together these used 52 vCPU-minutes."]}}